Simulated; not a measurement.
{"formula": "K5H3F2", "space_group": "C2/m", "property": "relaxed structure and formation energy", "method": {"name": "r²SCAN", "program": "dft", "known_error": "On compounds other than oxides and halides in our tests, it missed measured formation enthalpies by 0.06 eV per atom and volumes by 1.6% on average. Its competing phases and elements may have used any of our builds. Put on one zero, their energies agreed within 0.13 meV per atom in nine of ten, but about one magnetic run in fifty ended in another state."}, "notes": ["A learned potential took the relaxation's first steps, and DFT finished it. No distortion of lower symmetry was looked for, except any that an order of spins or orbitals brings, so the crystal may be unstable against one.", "The hull is built from a list of measured and predicted phases of these elements, in the same method. Most of those were relaxed by a learned potential and then loosely by DFT, which in a few left the potential's cell as it was.", "The formation energy leaves out zero-point energy, which matters with so much hydrogen.", "A label such as K1 counts that element's sites, in the structure's order.", "The formation energy is relative to bcc K, H₂ molecules and F₂ molecules.", "Our list of phases has no other structure of this formula, so none was compared.", "The gap in r²SCAN is typically 20 to 30% too narrow, by our tests."], "values": {"formation_energy_eV_per_atom": -1.341, "energy_above_hull_meV_per_atom": 6, "cohesive_energy_eV_per_atom": 2.64, "band_gap_eV": 4.34, "gap_is_direct": false, "least_direct_gap_eV": 4.53, "density_g_per_cm3": 1.9, "volume_Å3_per_atom": 20.72, "magnetic_order": "none", "dimensions_of_bonding": 3, "is_polar": false, "nearest_neighbours_Å": {"K–F": 2.69, "K–H": 2.73}, "neighbours": {"K1": "4 F at 2.72 Å and 2 H at 2.73 Å [KF₄H₂ octahedron]", "K2": "3 F at 2.69 Å and 3 H (2 at 2.79 and 1 at 2.80 Å) [KF₃H₃ octahedron]", "K3": "1 F at 2.70 Å and 5 H (2 at 2.76, 2 at 2.77 and 1 at 2.82 Å) [KFH₅ octahedron]", "H1": "6 K (4 at 2.76 and 2 at 2.80 Å)", "H2": "6 K at 2.73 to 2.82 Å", "F": "6 K (3 at 2.69, 1 at 2.70 and 2 at 2.72 Å)"}, "shortest_distances_of_other_pairs_Å": {"K–K": 3.7}, "lowest_mixture_of_other_formulas": [{"formula": "KH", "space_group": "Fm-3m", "share_of_atoms": 0.6, "formation_energy_eV_per_atom": -0.292, "structure_is_from": "the Materials Project"}, {"formula": "KF", "space_group": "Fm-3m", "share_of_atoms": 0.4, "formation_energy_eV_per_atom": -2.929, "structure_is_from": "the Materials Project"}], "energy_above_that_mixture_meV_per_atom": 6}, "structure": {"cell": {"a": 12.867, "b": 3.885, "c": 9.518, "beta": 119.45}, "sites": [["K", "2a", 0, 0, 0], ["K", "4i", 0.1982, 0, 0.8116], ["K", "4i", 0.4032, 0, 0.6072], ["H", "2c", 0, 0, 0.5], ["H", "4i", 0.2015, 0, 0.2951], ["F", "4i", 0.4007, 0, 0.0972]], "relaxed_in": "r²SCAN", "before_relaxation": {"source": "a calculated one from the Alexandria database", "space_group": "C2/m", "cell": {"a": 13.024, "b": 3.928, "c": 9.641, "beta": 119.51}, "sites": [["K", "2a", 0, 0, 0], ["K", "4i", 0.199, 0, 0.8085], ["K", "4i", 0.4027, 0, 0.6054], ["H", "2c", 0, 0, 0.5], ["H", "4i", 0.2, 0, 0.2959], ["F", "4i", 0.4, 0, 0.098]]}}, "notes_on_the_results": {"notes": ["The relaxed crystal is itself among the listed phases, one from Alexandria.", "No moments survive from a start with parallel spins.", "The band gap is indirect, from the zone-boundary point k = (0, 0, 0.5) to the zone-boundary point k = (1, 0, 0). The least direct gap lies at the zone-boundary point k = (0, 0, 0.5). Here k is in the reciprocal axes of the conventional cell."]}, "run_times": {"relaxation_and_ground_state": ["The learned potential PET-MAD, first guess at the structure, which DFT may not use (10 atoms): 15 s on 4 vCPUs (AMD EPYC).", "r²SCAN single point, 2 runs (10 atoms): 12 s (48 k-points, spin-polarised) and 15 s (200 k-points) on 4 vCPUs (Intel Xeon).", "r²SCAN relaxation (10 atoms, 48 k-points, 4 steps): 12 s on 4 vCPUs (Intel Xeon).", "r²SCAN single point with band energies (10 atoms, 48 k-points, bands at 106 k-points): 5 s on 16 vCPUs (AMD EPYC).", "r²SCAN single point with band energies (10 atoms, 48 k-points, bands at 37 k-points): 11 s on 4 vCPUs (Intel Xeon).", "Together these used 5.7 vCPU-minutes."]}}